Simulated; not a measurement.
{"fragment": "NHN", "formula": "HN2", "face": "Ir(111)", "about": "Part of a network of reactions for the thermal atomic layer deposition of Ir on itself. The slab was cut from the crystal at rev-vdW-DF2's lattice (a = 3.859 Å), and is 11.1 Å thick, with its lowest 67% of atoms held. In rev-vdW-DF2's tests of this slab with Cl, CO and an adatom, a finer k-mesh than the energies' moved an energy of adsorption by up to 0.02 eV (1.0%), a wider cell (where the site was the same) by 0.05 eV (2.3%), and more held layers by 0.06 eV (2.9%), where the percentages are of those energies' mean size.", "method": "Plane-wave PAW DFT. rev-vdW-DF2 made the structures and vibrations, from starts that learned potentials proposed, and r²SCAN+rVV10, optB88-vdW and RPBE are single points on those structures. optB88-vdW is close kin to rev-vdW-DF2, so their agreement shows little, and RPBE has no dispersion, so it binds large fragments too weakly. A star marks what is adsorbed. Each fragment is alone in its cell on a clean face, where a film that grows is crowded and rough. Energies are electronic, with no zero-point energy unless they say so. The slab is Ir96, with its lowest 64 atoms held, in a cell of 1.03 nm² by 27.5 Å, with a dipole correction. Its k-mesh is 2×2 shifted for structures and 3×3 shifted for energies, which are extrapolated from a Gaussian smearing of 0.2 eV. Each energy had a search for lower electronic states. rev-vdW-DF2's also tested for a magnet, and the other methods have spin only where it found one. Free molecules and solids were relaxed in rev-vdW-DF2 too, in cells and meshes of their own, and each method has one cutoff for them and the slab. Atoms count as bonded within 1.22 times the sum of their covalent radii plus 0.1 Å, and hollows of different stacking aren't told apart. Wavenumbers are with the slab held still, so by the reduced mass the stretch of a bond to one of its atoms is too low, by up to about half where that atom is much the lighter.", "search": "The learned potential PET-MAD relaxed 40 starts, which were made by docking it at random sites. It then tried 16 changes to the lowest. Another learned potential relaxed 96 more starts. DFT relaxed 5 of the proposed structures.", "known_errors": ["Against 9 binding energies of H, O and small molecules on Ru, Rh and Ir, derived from measurements, the mean absolute error was 0.33 eV (29% of the mean size) in rev-vdW-DF2, 0.49 (43%) in r²SCAN+rVV10, 0.33 (29%) in optB88-vdW and 0.29 (25%) in RPBE. In rev-vdW-DF2, all of them were too strong. RPBE's error is mostly that of NH₃ and two alkanes, which it binds too weakly or not at all. In rev-vdW-DF2, 7 differences between them of over 0.2 eV (0.61 on average) were 25% off, and 100% had the right sign. So rev-vdW-DF2 missed our pass mark (0.2 eV and 25%, with differences under 50% off and 85% right in sign). Trends between faces are barely tested. No measured case had a halogen, a precursor or a large ligand, or was on Mo or a compound.", "A random 75 early fragments were searched again, about three times as hard and from another seed. In rev-vdW-DF2 that found a state over 0.1 eV lower (3% of a mean formation energy) in 6 of them, by at most 0.8 eV. The larger ones among them had had about 50 to 65 starts on PET-MAD, where later ones have 112."], "first_starts_that_became_something_else_on_PET-MAD": {"N2* + H*": 7}, "formation_energy_eV": {"reaction": "2 NH3(g) → NHN* + 2.5 H2(g)", "rev-vdW-DF2": 1.53, "r²SCAN+rVV10": 1.68, "optB88-vdW": 1.49, "RPBE": 2.23, "range": "0.74 eV, 43% of their mean size (0.19 eV without RPBE)", "signs": "agree"}, "in_rev-vdW-DF2": {"bonded": "N to 1 Ir (×2)", "bonds_to_the_slab_Å": {"N1–Ir(s)": [1.97], "N2–Ir(s)": [2.03]}, "own_bonds_Å": {"N1–N2": 1.25, "N2–H3": 1.03}, "bader_charge_e": -0.31, "bader_charges_e": {"N1": -0.25, "N2": -0.47, "H3": 0.41}, "work_function_eV": {"clean": 5.75, "with_it": 5.25}, "d_band_centre_of_the_bonded_atoms_when_clean_eV": -2.13, "largest_move_of_a_slab_atom_Å": 0.17, "wavenumbers_cm-1": "133 290 332 465 551 619 1259 1379 3264", "poses_and_their_eV_above_it_on_the_structures_mesh": [["N to 1 Ir (×2)", 0.0], ["N to 2 Ir", 0.31], ["N to 3 Ir; N to 1 Ir", 0.35], ["N to 2 Ir; N to 1 Ir", 0.36], ["N to 2 Ir (×2)", 0.36]], "structure_Å": "N1 0.00 0.00 2.01; N2 0.62 1.09 1.98; H3 0.92 1.49 2.88; Ir(s) -0.40 -0.58 0.17; Ir(s) 0.97 1.80 0.11"}, "run_times": ["a search for a fragment's poses with the learned potential PET-MAD (99 atoms): 151 s on 16 vCPUs (AMD EPYC).", "relaxations with a learned potential, and not DFT (99 atoms): 13 s on one shared H100.", "rev-vdW-DF2 relaxation of a slab, 6 runs (96 to 99 atoms): 58 to 210 s each on 16 vCPUs (AMD EPYC).", "rev-vdW-DF2 single point on a slab, with a search for lower electronic states, 3 runs (96 to 99 atoms): 30 to 457 s each on 16 vCPUs (AMD EPYC).", "r²SCAN+rVV10 single point on a slab, with a search for lower electronic states, 2 runs (96 to 99 atoms): 206 to 272 s each on 16 vCPUs (AMD EPYC).", "optB88-vdW single point on a slab, with a search for lower electronic states, 2 runs (96 to 99 atoms): 52 to 66 s each on 16 vCPUs (AMD EPYC).", "RPBE single point on a slab, with a search for lower electronic states, 2 runs (96 to 99 atoms): 39 to 65 s each on 16 vCPUs (AMD EPYC).", "rev-vdW-DF2 force constants of an adsorbate by finite differences in the DFT code (99 atoms): 521 s on 16 vCPUs (AMD EPYC)."]}